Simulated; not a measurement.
{"material": "amorphous SiO₂/largely crystalline HfO₂ with an oxide layer of 75% Ba and 25% Eu", "family": "dipole layers between amorphous silica and largely crystalline hafnia", "design": {"dopant": "Eu", "codopant": "Ba", "share": 75}, "added_cations_1e14_per_cm2": {"Ba": 5.44, "Eu": 1.81}, "method": "Learned potentials made this structure. NEP89 quenched the two films, and PET-MAD relaxed them, and then, with every mass set to 25 u, melted the middle of the stack at 5000 K, held it at 3200 K for 4.5 ps, cooled it to 1400 K in 9 ps and then to 100 K, and relaxed it. r²SCAN in VASP at 420 eV (PAW, Γ point, dipole correction) then relaxed it for up to 12 steps, towards 0.12 eV/Å. Atoms tagged 0 stayed where the potentials put them, and those tagged 2 moved as one body. A threshold shift is the vacuum step of a blank, which is the same stack with a layer of HfO₂, less this stack's. The learned potential is poor for open 4f shells, so it melted Y in place of Eu, and only the DFT relaxation tells the two apart. There Eu is trivalent, with its 4f electrons held in the core, so their levels are left out of the gap. Our DFT code has no PAW file of Eu, Gd or Yb with 4f in the core, so VASP calculated these cells. The undoped ones are our DFT code's.", "check_against_measurements": "This method missed its check: for six elements, differences between mean shifts were 0.32 V off, where 0.25 was allowed and predicting no change gives 0.44. That supports a large change's direction, and not its size. The other quantities are unchecked. No measured shift was compared for Ba. No measured shift was compared for Eu.", "limits": "There is no silicon channel, gate metal or fixed charge, and the layer was put at the interface by hand. The potentials have no explicit long-range electrostatics. PET-MAD's energies favour large dipoles more than r²SCAN's do, so it probably exaggerates differences between layers. The slab's free faces can set its gap. The melt's height is fixed by an assumed volume for each oxide, which the added thickness mostly repeats.", "note": "This is one small glass. Its step scatters from glass to glass by 0.6 to 1.2 V, depending on the layer, so only the mean of many is a prediction. A state's shares are of its weight inside VASP's PAW spheres, and another division would give other shares.", "zero_of_the_shifts": "The blank only adds HfO₂ to HfO₂, which should shift nothing, yet its vacuum step lies 0.26 ± 0.05 V from that of the stack with no layer, for an unknown cause. So the zero of these shifts is unsure by about that much, and those from the blank were mostly more negative than the measured ones.", "threshold_shift_of_all_cells_V": {"mean": -1.198, "standard_error": 0.086, "cells": 127, "mean_from_the_stack_with_no_layer": -0.934}, "r2SCAN": {"vacuum_step_hafnia_less_silica_eV": -0.329, "slab_gap_eV": 4.15, "highest_filled_state_shares": {"Si": 0.0, "O": 0.9, "Hf": 0.06, "Ba": 0.03, "Eu": 0.0}, "lowest_empty_state_shares": {"Si": 0.2, "O": 0.43, "Hf": 0.07, "Ba": 0.13, "Eu": 0.18}, "threshold_shift_V": -0.919, "largest_force_left_eV_per_angstrom": 0.541, "dopants": {"Ba": {"effective_coordination_number": 5.1, "oxygen_bond_angstrom": 2.676, "share_of_its_oxygens_on_Si": 0.54, "share_of_its_oxygens_on_Hf": 0.46}, "Eu": {"effective_coordination_number": 4.59, "oxygen_bond_angstrom": 2.253, "share_of_its_oxygens_on_Si": 0.44, "share_of_its_oxygens_on_Hf": 0.44}}, "Si_O_Si_bridges": 43, "oxygens_on_one_Si": 10, "O_O_bonds": 0}, "structure_from_the_learned_potentials": {"cell_angstrom": [10.5, 10.5, 30.0], "elements": "Si O O O O O O Si O Si O O Si O Si Si O O O O O O O Si O Si Si Si O Si O O Si O Si O O O Si Si O O O O O O Si Si O O O O O O Si Si O O O O O Si Si O O O O Si O Si O Si Hf O O Hf O O Hf Hf Hf O O Hf O O Hf O O O O O O Hf Hf O O Hf O O O O O O O O Hf O O Hf O O Hf Hf O O Hf O O O O O O Hf O Hf O O O Hf O O O Hf Hf Hf Hf O O O O O Hf Hf Ba Ba Ba O O O O O Eu O Eu O O Ba Ba Ba O", "tags": "11101010101011101001100101010110001111101001011000011100110100110100000121111222111222112121221211121112111222122122121122212111121221212121222211111111111111111", "positions_angstrom": [[8.686, 4.459, 11.82], [9.525, 3.374, 10.978], [7.253, 5.61, 15.243], [4.388, 4.452, 6.338], [1.636, 8.501, 9.725], [7.135, 4.186, 6.27], [1.476, 3.888, 11.856], [8.097, 5.47, 6.646], [8.046, 1.754, 12.265], [2.338, 1.19, 6.082], [6.462, 1.082, 10.099], [5.652, 2.505, 7.715], [5.645, 7.273, 9.949], [7.208, 6.865, 9.779], [6.822, 4.286, 14.372], [0.326, 8.301, 8.707], [6.667, 7.888, 13.93], [5.387, 7.601, 8.315], [7.51, 8.94, 7.249], [6.766, 10.182, 12.636], [9.284, 10.274, 11.339], [2.685, 3.723, 8.05], [7.8, 0.941, 7.839], [0.975, 5.393, 12.389], [9.202, 10.196, 5.693], [6.625, 1.125, 11.799], [0.176, 9.542, 6.025], [9.485, 8.688, 11.247], [9.549, 5.746, 5.945], [0.496, 2.791, 11.16], [5.321, 4.491, 13.817], [5.148, 8.707, 6.053], [6.307, 1.23, 8.487], [0.181, 9.492, 7.639], [9.417, 0.852, 12.556], [0.348, 1.587, 12.228], [9.408, 0.428, 14.084], [4.598, 6.304, 10.588], [7.339, 5.347, 9.324], [5.132, 10.328, 6.31], [7.972, 4.22, 13.209], [1.743, 5.409, 6.11], [5.978, 4.854, 8.552], [0.339, 8.316, 12.018], [0.517, 6.892, 7.917], [3.457, 2.015, 9.79], [1.748, 7.935, 11.305], [0.481, 6.482, 6.343], [0.49, 7.967, 5.557], [2.345, 2.781, 5.624], [3.814, 0.568, 5.764], [5.827, 8.424, 11.182], [9.555, 8.259, 9.687], [9.86, 5.559, 12.127], [2.765, 4.144, 6.48], [6.256, 7.944, 6.985], [7.454, 4.584, 10.737], [1.792, 6.311, 11.307], [8.501, 5.274, 8.221], [5.268, 1.75, 12.265], [6.557, 0.323, 5.647], [7.849, 10.387, 6.578], [6.869, 8.576, 12.473], [8.274, 7.973, 11.999], [1.267, 0.123, 5.452], [0.916, 2.41, 9.667], [5.297, 0.058, 7.935], [2.272, 2.344, 8.795], [1.971, 1.234, 7.666], [5.749, 4.013, 7.161], [7.004, 6.656, 6.366], [6.812, 7.149, 15.534], [9.908, 2.242, 24.112], [7.044, 0.55, 20.851], [7.022, 3.993, 20.907], [0.294, 5.829, 20.372], [1.759, 0.522, 20.93], [3.51, 3.991, 24.539], [2.068, 7.49, 23.017], [4.658, 5.739, 24.105], [0.35, 2.275, 20.426], [4.202, 2.303, 18.797], [4.403, 9.236, 18.722], [9.906, 5.741, 24.121], [5.908, 5.74, 22.52], [5.95, 0.489, 24.486], [2.937, 4.001, 19.036], [1.709, 3.983, 20.788], [8.758, 7.493, 24.548], [2.408, 3.874, 17.088], [8.762, 0.498, 24.547], [4.533, 0.467, 20.567], [8.759, 3.99, 24.542], [4.657, 9.237, 24.111], [0.521, 9.259, 20.483], [0.658, 9.235, 22.536], [6.937, 2.359, 18.864], [8.251, 4.031, 19.308], [8.666, 0.517, 17.055], [0.701, 3.993, 24.485], [7.068, 7.437, 20.756], [1.65, 2.105, 18.96], [9.747, 7.739, 19.963], [3.186, 9.238, 22.723], [9.788, 0.349, 20.15], [1.778, 9.293, 18.996], [3.01, 7.453, 19.04], [8.437, 2.243, 22.723], [0.702, 0.492, 24.486], [7.323, 7.492, 23.014], [9.696, 4.079, 20.738], [3.51, 7.49, 24.538], [9.909, 9.241, 24.123], [5.522, 5.739, 20.402], [8.436, 9.244, 22.736], [3.182, 5.74, 22.722], [8.172, 0.703, 18.954], [0.664, 2.24, 22.53], [4.132, 5.696, 18.86], [9.493, 2.468, 18.803], [0.656, 5.744, 22.534], [3.188, 2.239, 22.729], [5.951, 3.996, 24.486], [5.565, 2.263, 20.41], [3.51, 0.488, 24.542], [5.749, 9.244, 20.373], [4.482, 3.978, 20.668], [9.41, 5.638, 18.682], [1.617, 5.818, 18.93], [7.324, 0.493, 23.019], [1.709, 7.465, 20.891], [8.435, 5.743, 22.733], [5.95, 7.486, 24.482], [8.046, 7.326, 18.798], [7.321, 3.993, 23.014], [3.039, 0.519, 19.113], [4.657, 2.24, 24.118], [7.263, 9.285, 18.932], [5.911, 2.246, 22.535], [6.887, 5.646, 18.857], [0.7, 7.492, 24.495], [5.911, 9.236, 22.529], [2.072, 3.989, 23.013], [2.073, 0.489, 23.015], [3.973, 6.7, 13.665], [0.954, 5.891, 16.437], [4.378, 3.914, 11.254], [4.522, 7.542, 20.571], [2.899, 0.48, 17.055], [5.587, 0.196, 15.724], [2.938, 8.579, 12.115], [2.742, 7.608, 17.06], [7.53, 0.804, 15.253], [1.501, 5.663, 13.857], [4.249, 9.242, 16.574], [6.993, 2.94, 15.264], [7.838, 7.634, 16.707], [0.583, 1.562, 16.657], [4.458, 2.543, 16.1], [3.898, 10.247, 10.542], [5.277, 7.373, 15.914]]}, "structure_after_r2SCAN": {"cell_angstrom": [10.5, 10.5, 30.0], "elements": "Si O O O O O O Si O Si O O Si O Si Si O O O O O O O Si O Si Si Si O Si O O Si O Si O O O Si Si O O O O O O Si Si O O O O O O Si Si O O O O O Si Si O O O O Si O Si O Si Hf O O Hf O O Hf Hf Hf O O Hf O O Hf O O O O O O Hf Hf O O Hf O O O O O O O O Hf O O Hf O O Hf Hf O O Hf O O O O O O Hf O Hf O O O Hf O O O Hf Hf Hf Hf O O O O O Hf Hf Ba Ba Ba O O O O O Eu O Eu O O Ba Ba Ba O", "tags": "11101010101011101001100101010110001111101001011000011100110100110100000121111222111222112121221211121112111222122122121122212111121221212121222211111111111111111", "positions_angstrom": [[8.468, 4.424, 11.715], [9.377, 3.277, 11.022], [6.796, 5.896, 15.088], [4.388, 4.452, 6.338], [1.567, 8.51, 9.805], [7.135, 4.186, 6.27], [1.221, 3.947, 11.922], [8.097, 5.47, 6.646], [7.991, 1.787, 12.314], [2.338, 1.19, 6.082], [6.454, 1.188, 10.083], [5.652, 2.505, 7.715], [5.51, 7.309, 9.903], [7.074, 6.778, 9.927], [6.498, 4.509, 14.224], [0.326, 8.301, 8.707], [6.204, 8.077, 13.689], [5.387, 7.601, 8.315], [7.51, 8.94, 7.249], [6.507, 10.335, 12.462], [9.169, 10.318, 11.219], [2.685, 3.723, 8.05], [7.8, 0.941, 7.839], [0.574, 5.459, 12.27], [9.202, 10.196, 5.693], [6.571, 1.321, 11.699], [0.176, 9.542, 6.025], [9.345, 8.707, 11.178], [9.549, 5.746, 5.945], [0.384, 2.796, 11.136], [4.995, 4.679, 13.684], [5.148, 8.707, 6.053], [6.307, 1.23, 8.487], [0.181, 9.492, 7.639], [9.354, 0.814, 12.488], [0.308, 1.539, 12.174], [9.251, 0.386, 14.005], [4.376, 6.409, 10.45], [7.304, 5.324, 9.322], [5.132, 10.328, 6.31], [7.772, 4.434, 13.142], [1.743, 5.409, 6.11], [5.978, 4.854, 8.552], [0.172, 8.345, 12.009], [0.517, 6.892, 7.917], [3.405, 1.98, 9.841], [1.646, 7.948, 11.396], [0.481, 6.482, 6.343], [0.49, 7.967, 5.557], [2.345, 2.781, 5.624], [3.814, 0.568, 5.764], [5.66, 8.595, 10.952], [9.496, 8.237, 9.636], [9.558, 5.637, 11.658], [2.765, 4.144, 6.48], [6.256, 7.944, 6.985], [7.282, 4.379, 10.62], [1.629, 6.32, 11.382], [8.501, 5.274, 8.221], [5.34, 2.09, 12.295], [6.557, 0.323, 5.647], [7.849, 10.387, 6.578], [6.616, 8.716, 12.274], [8.082, 8.131, 11.982], [1.267, 0.123, 5.452], [0.892, 2.495, 9.655], [5.297, 0.058, 7.935], [2.272, 2.344, 8.795], [1.971, 1.234, 7.666], [5.749, 4.013, 7.161], [7.004, 6.656, 6.366], [6.251, 7.455, 15.244], [8.73, 2.758, 23.424], [5.91, 1.06, 20.181], [5.874, 4.476, 20.226], [-0.77, 6.267, 19.716], [0.649, 1.027, 20.227], [2.332, 4.507, 23.851], [0.889, 8.006, 22.329], [3.48, 6.255, 23.417], [-0.75, 2.776, 19.737], [3.099, 2.777, 18.209], [3.283, 9.729, 18.077], [8.728, 6.258, 23.432], [4.73, 6.256, 21.832], [4.772, 1.005, 23.798], [1.879, 4.518, 18.339], [0.566, 4.523, 20.086], [7.58, 8.009, 23.859], [1.689, 4.455, 16.361], [7.583, 1.014, 23.859], [3.414, 0.955, 19.902], [7.581, 4.506, 23.854], [3.479, 9.753, 23.422], [-0.56, 9.774, 19.804], [-0.521, 9.751, 21.847], [5.813, 2.829, 18.173], [7.151, 4.518, 18.675], [7.865, 0.765, 16.605], [-0.477, 4.509, 23.797], [5.924, 7.962, 20.142], [0.573, 2.634, 18.256], [8.665, 8.253, 19.363], [2.007, 9.754, 22.035], [8.682, 0.85, 19.564], [0.667, 9.784, 18.271], [1.918, 7.955, 18.381], [7.259, 2.759, 22.035], [-0.477, 1.008, 23.797], [6.145, 8.008, 22.325], [8.572, 4.547, 20.108], [2.332, 8.006, 23.85], [8.73, 9.757, 23.434], [4.414, 6.249, 19.722], [7.258, 9.76, 22.048], [2.004, 6.256, 22.034], [7.114, 1.188, 18.348], [-0.514, 2.757, 21.842], [3.06, 6.227, 18.166], [8.375, 2.957, 18.185], [-0.522, 6.261, 21.845], [2.01, 2.755, 22.04], [4.773, 4.513, 23.797], [4.461, 2.76, 19.758], [2.332, 1.004, 23.853], [4.614, 9.752, 19.716], [3.364, 4.505, 19.946], [8.34, 6.112, 18.128], [0.52, 6.321, 18.21], [6.146, 1.009, 22.331], [0.602, 7.973, 20.197], [7.257, 6.259, 22.044], [4.772, 8.002, 23.793], [7.0, 7.868, 18.305], [6.143, 4.509, 22.325], [1.959, 0.998, 18.445], [3.478, 2.756, 23.43], [6.13, 9.773, 18.294], [4.732, 2.762, 21.847], [5.828, 6.168, 18.234], [-0.478, 8.008, 23.807], [4.733, 9.752, 21.84], [0.894, 4.506, 22.324], [0.895, 1.005, 22.326], [2.921, 6.259, 14.789], [-0.607, 6.709, 15.903], [4.105, 4.18, 11.238], [3.394, 8.041, 19.888], [2.034, 0.983, 16.391], [4.848, 0.553, 15.106], [2.743, 8.525, 12.37], [1.79, 8.026, 16.347], [6.912, 0.953, 14.696], [0.587, 5.71, 13.817], [3.344, 9.674, 15.887], [6.702, 3.174, 15.108], [7.377, 8.096, 16.246], [-0.289, 2.137, 15.926], [3.971, 2.828, 15.787], [3.73, 10.55, 11.359], [4.771, 7.747, 15.774]]}, "run_times": ["melt and quench of 2 cells with the learned potential PET-MAD, 64 runs (161 atoms): 1,944 to 5,264 s each on 4 vCPUs (AMD EPYC, Intel Xeon).", "r²SCAN relaxation in VASP, 128 runs (161 atoms): 1,142 to 6,429 s each on 16 vCPUs (AMD EPYC, Intel Xeon).", "HSE06 single point in VASP, 4 runs (161 atoms): 1,401 to 2,580 s each on 16 vCPUs (AMD EPYC)."]}